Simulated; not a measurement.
{"series": "The size of Sn on a site of Co in metals", "what_changes": "the host", "about": "These values are gathered from the members' own records, and the series may have further members that aren't given here. A pair of members is compared in the methods that have both. The methods disagree on it if two put it in opposite orders, each by more than any stated margin, and it's otherwise too close to tell if one is within that margin. Signs are counted likewise. A percentage is null where the mean size is within the margin. Agreement between methods doesn't show that they're right.", "quantities": [{"quantity": "the relaxation volume, in Å³", "methods_and_checks": ["Plane-wave PAW DFT, from supercells' stresses, with each method on its own lattice. On about 4×4×4 k-points the main method (PBEsol, or RPBE in Fe, Co and Ni) missed 63 measured volumes of solutes and vacancies in elemental metals by just over 25% of their mean size on average, with every clear sign right, which narrowly fails a mark that was set beforehand. It was worst in iron and for both vacancies that were checked, whose contractions came out about twice the measured ones. No compound was checked. The series' departures from straight lines depend on the k-mesh, and are unsure."], "members": [{"member": "B20 CoSi", "PBEsol": 15.0, "r²SCAN": 15.4, "RPBE": 16.2}, {"member": "fluorite-type CoSi2", "PBEsol": 19.8, "r²SCAN": 20.0, "RPBE": 21.3}], "agreement": {"margin": 0.7, "all methods": {"on_each_member's_sign": {"agree": 2, "disagree": 0}, "on_each_pair's_order": {"agree": 1, "disagree": 0}}, "r²SCAN against PBEsol": {"on_each_member's_sign": {"agree": 2, "disagree": 0}, "on_each_pair's_order": {"agree": 1, "disagree": 0}, "mean_difference": 0.3, "mean_absolute_difference_as_percent_of_the_mean_size": 1.7, "mean_absolute_difference_in_changes_between_members_as_percent_of_their_mean_size": 4.2}, "RPBE against PBEsol": {"on_each_member's_sign": {"agree": 2, "disagree": 0}, "on_each_pair's_order": {"agree": 1, "disagree": 0}, "mean_difference": 1.35, "mean_absolute_difference_as_percent_of_the_mean_size": 7.8, "mean_absolute_difference_in_changes_between_members_as_percent_of_their_mean_size": 6.3}}}]}